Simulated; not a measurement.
{"material": "amorphous SiO₂/largely crystalline HfO₂ with an oxide layer of 75% B and 25% Tm", "family": "dipole layers between amorphous silica and largely crystalline hafnia", "design": {"dopant": "Tm", "codopant": "B", "share": 75}, "added_cations_1e14_per_cm2": {"B": 5.44, "Tm": 1.81}, "method": "Learned potentials made this structure. NEP89 quenched the two films, and PET-MAD relaxed them, and then, with every mass set to 25 u, melted the middle of the stack at 5000 K, held it at 3200 K for 4.5 ps, cooled it to 1400 K in 9 ps and then to 100 K, and relaxed it. r²SCAN in our DFT code at 500 eV (PAW, Γ point, dipole correction) then relaxed it for up to 12 steps, towards 0.12 eV/Å. Atoms tagged 0 stayed where the potentials put them, and those tagged 2 moved as one body. The undoped stacks' and crystalline oxides' values were calculated beforehand in our DFT code, with the same PAW files. A threshold shift is the vacuum step of a blank, which is the same stack with a layer of HfO₂, less this stack's. The learned potential is poor for open 4f shells, so it melted Lu in place of Tm, and only the DFT relaxation tells the two apart. There Tm is trivalent, with its 4f electrons held in the core, so their levels are left out of the gap.", "check_against_measurements": "This method missed its check: for six elements, differences between mean shifts were 0.32 V off, where 0.25 was allowed and predicting no change gives 0.44. That supports a large change's direction, and not its size. The other quantities are unchecked. No measured shift was compared for B. No measured shift was compared for Tm.", "limits": "There is no silicon channel, gate metal or fixed charge, and the layer was put at the interface by hand. The potentials have no explicit long-range electrostatics. PET-MAD's energies favour large dipoles more than r²SCAN's do, so it probably exaggerates differences between layers. The slab's free faces can set its gap. The melt's height is fixed by an assumed volume for each oxide, which the added thickness mostly repeats.", "note": "This is one small glass. Its step scatters from glass to glass by 0.6 to 1.2 V, depending on the layer, so only the mean of many is a prediction. A state's shares are as our DFT code divides it among the atoms, and another division would give other shares.", "caution": "Some of these results are doubtful; see the notes after them.", "zero_of_the_shifts": "The blank only adds HfO₂ to HfO₂, which should shift nothing, yet its vacuum step lies 0.26 ± 0.05 V from that of the stack with no layer, for an unknown cause. So the zero of these shifts is unsure by about that much, and those from the blank were mostly more negative than the measured ones. This layer's mean shift is negative from the blank and positive from the stack with no layer, so the calculation doesn't show which way it moves a threshold.", "threshold_shift_of_all_cells_V": {"mean": -0.228, "standard_error": 0.086, "cells": 127, "mean_from_the_stack_with_no_layer": 0.036}, "r2SCAN": {"vacuum_step_hafnia_less_silica_eV": -2.171, "slab_gap_eV": 3.485, "highest_filled_state_shares": {"Si": 0.02, "O": 0.94, "Hf": 0.01, "B": 0.03, "Tm": 0.01}, "lowest_empty_state_shares": {"Si": 0.0, "O": 0.41, "Hf": 0.56, "B": 0.01, "Tm": 0.01}, "threshold_shift_V": 1.209, "largest_force_left_eV_per_angstrom": 0.328, "dopants": {"B": {"effective_coordination_number": 3.12, "oxygen_bond_angstrom": 1.392, "share_of_its_oxygens_on_Si": 0.47, "share_of_its_oxygens_on_Hf": 0.53}, "Tm": {"effective_coordination_number": 5.2, "oxygen_bond_angstrom": 2.179, "share_of_its_oxygens_on_Si": 0.33, "share_of_its_oxygens_on_Hf": 0.67}}, "Si_O_Si_bridges": 39, "oxygens_on_one_Si": 18, "O_O_bonds": 0}, "structure_from_the_learned_potentials": {"cell_angstrom": [10.5, 10.5, 29.0], "elements": "Si O Si O O Si Si O Si O O O O Si O Si O O O O Si O Si O O Si Si Si O O O O Si O O Si O O O Si O O O Si O Si O O O O O O O Si Si O O O O O O O Si Si Si O Si O O Si O O Hf Hf Hf Hf Hf O O O Hf Hf O Hf Hf O O O O O O Hf O O O O O O Hf Hf O Hf O O O O O O Hf O O O Hf O Hf O Hf Hf O O O O O Hf O Hf O O O O O Hf Hf O Hf Hf O O O O O O O O B O O B B O O O Tm O B O O B O O B O O Tm", "tags": "11110010100100000000010111100001010100101010001010110011000111111111001122212222211122112112121211111212111212122212112122121212122112212111212211111111111111111111", "positions_angstrom": [[7.634, 4.962, 9.212], [4.056, 1.686, 12.479], [0.682, 2.163, 11.609], [4.029, 6.591, 14.119], [0.617, 8.298, 5.883], [5.634, 7.336, 8.564], [4.405, 5.319, 13.218], [6.863, 6.361, 9.013], [9.454, 9.345, 15.819], [8.092, 10.269, 7.959], [0.619, 5.64, 6.019], [4.906, 7.866, 9.914], [3.835, 1.949, 5.393], [0.667, 4.243, 6.849], [4.625, 6.351, 7.738], [8.202, 0.136, 6.365], [4.425, 3.103, 7.634], [7.179, 9.641, 5.553], [0.771, 4.534, 8.447], [8.822, 2.155, 8.594], [4.677, 1.736, 8.473], [7.137, 4.327, 10.612], [8.435, 2.931, 7.227], [2.415, 8.711, 9.688], [5.798, 5.506, 12.461], [2.925, 7.725, 13.683], [3.45, 1.093, 11.138], [1.352, 7.004, 6.479], [7.817, 1.752, 6.242], [5.42, 7.312, 5.391], [9.778, 3.491, 6.527], [10.293, 8.472, 9.96], [3.579, 0.453, 6.036], [7.664, 0.41, 13.18], [2.006, 3.444, 6.416], [3.676, 8.614, 10.675], [9.753, 10.49, 5.884], [1.272, 7.04, 8.112], [3.229, 7.974, 12.085], [5.799, 8.831, 5.958], [4.128, 10.136, 10.94], [2.869, 7.014, 5.93], [3.89, 1.976, 9.854], [7.788, 0.97, 9.008], [6.238, 1.427, 8.797], [0.658, 9.84, 6.381], [9.205, 5.237, 9.57], [2.009, 0.063, 5.826], [1.465, 7.158, 14.004], [0.725, 9.852, 7.99], [8.014, 0.65, 10.576], [10.305, 7.242, 11.996], [3.978, 0.544, 7.614], [3.627, 3.347, 6.239], [0.777, 1.196, 16.08], [1.456, 3.326, 12.474], [5.976, 8.555, 7.551], [4.214, 4.76, 5.64], [7.401, 4.099, 7.75], [7.205, 3.287, 12.959], [9.408, 9.183, 17.47], [1.81, 1.074, 11.176], [7.24, 4.712, 12.238], [0.112, 4.497, 9.888], [8.79, 0.328, 11.958], [4.659, 4.003, 14.19], [1.027, 8.493, 8.935], [8.45, 5.592, 12.858], [4.566, 9.791, 5.475], [4.319, 6.324, 6.135], [9.984, 1.349, 12.338], [1.196, 5.145, 10.934], [6.817, 4.371, 22.077], [9.404, 2.618, 23.175], [4.154, 9.62, 23.168], [5.265, 6.217, 19.519], [9.406, 9.617, 23.173], [8.257, 0.871, 23.601], [5.408, 6.118, 21.592], [2.686, 6.12, 21.788], [1.57, 4.371, 22.079], [7.949, 7.812, 18.362], [3.162, 4.973, 12.233], [10.39, 2.602, 19.309], [9.403, 6.116, 23.175], [5.448, 4.373, 23.552], [3.153, 2.589, 18.37], [6.454, 4.417, 19.957], [0.198, 7.872, 23.541], [1.331, 4.308, 19.78], [8.073, 10.189, 15.498], [1.57, 7.871, 22.072], [0.338, 2.575, 15.394], [8.256, 4.371, 23.603], [9.373, 7.948, 15.065], [0.197, 4.366, 23.549], [1.93, 6.545, 18.213], [6.522, 0.856, 19.955], [4.115, 0.026, 15.552], [2.492, 4.528, 17.918], [9.238, 0.712, 19.573], [6.819, 7.865, 22.073], [3.83, 7.858, 19.224], [2.683, 2.622, 21.791], [1.853, 9.147, 18.307], [4.072, 4.682, 19.212], [1.377, 7.794, 20.029], [0.159, 2.613, 21.593], [4.94, 2.7, 19.492], [7.938, 6.116, 21.781], [0.595, 1.202, 17.711], [5.404, 2.628, 21.592], [6.82, 0.87, 22.073], [2.683, 9.621, 21.78], [0.064, 9.61, 19.433], [5.446, 0.872, 23.54], [7.652, 1.0, 18.325], [5.239, 9.623, 19.396], [8.257, 7.863, 23.601], [9.35, 7.962, 19.779], [7.933, 2.622, 21.787], [3.007, 7.874, 23.598], [8.862, 2.575, 17.896], [4.154, 2.622, 23.178], [6.837, 9.603, 18.055], [1.568, 0.87, 22.074], [4.3, 10.138, 17.486], [3.007, 0.869, 23.599], [9.348, 4.328, 19.738], [0.156, 9.622, 21.588], [5.448, 7.871, 23.544], [2.612, 0.647, 18.308], [10.036, 6.491, 13.832], [3.006, 4.374, 23.609], [4.155, 6.121, 23.177], [0.04, 6.035, 19.446], [5.406, 9.616, 21.585], [6.513, 7.926, 19.953], [1.313, 0.838, 19.965], [3.405, 4.177, 16.197], [0.163, 6.116, 21.594], [4.551, 2.116, 15.441], [0.197, 0.865, 23.547], [7.93, 9.618, 21.791], [4.131, 3.429, 15.351], [10.473, 2.963, 10.4], [2.377, 0.891, 16.121], [1.942, 4.487, 11.886], [0.259, 3.885, 15.894], [0.617, 4.013, 17.27], [6.528, 6.304, 17.974], [0.12, 10.386, 15.41], [5.724, 2.07, 13.52], [4.056, 0.738, 19.774], [7.282, 10.476, 14.431], [9.14, 6.193, 17.969], [6.275, 2.534, 18.027], [2.329, 7.824, 18.888], [5.946, 0.095, 14.649], [10.388, 4.909, 15.129], [9.993, 8.308, 11.298], [3.332, 9.077, 14.526], [9.3, 9.322, 11.954], [7.808, 4.418, 18.278]]}, "structure_after_r2SCAN": {"cell_angstrom": [10.5, 10.5, 29.0], "elements": "Si O Si O O Si Si O Si O O O O Si O Si O O O O Si O Si O O Si Si Si O O O O Si O O Si O O O Si O O O Si O Si O O O O O O O Si Si O O O O O O O Si Si Si O Si O O Si O O Hf Hf Hf Hf Hf O O O Hf Hf O Hf Hf O O O O O O Hf O O O O O O Hf Hf O Hf O O O O O O Hf O O O Hf O Hf O Hf Hf O O O O O Hf O Hf O O O O O Hf Hf O Hf Hf O O O O O O O O B O O B B O O O Tm O B O O B O O B O O Tm", "tags": "11110010100100000000010111100001010100101010001010110011000111111111001122212222211122112112121211111212111212122212112122121212122112212111212211111111111111111111", "positions_angstrom": [[7.618, 4.947, 9.171], [3.904, 1.673, 12.464], [0.579, 2.087, 11.611], [4.054, 6.392, 13.976], [0.617, 8.298, 5.883], [5.634, 7.336, 8.564], [4.427, 5.052, 13.172], [6.863, 6.361, 9.013], [9.089, 8.749, 15.518], [8.092, 10.269, 7.959], [0.619, 5.64, 6.019], [4.937, 7.886, 9.917], [3.835, 1.949, 5.393], [0.667, 4.243, 6.849], [4.625, 6.351, 7.738], [8.202, 0.136, 6.365], [4.425, 3.103, 7.634], [7.179, 9.641, 5.553], [0.771, 4.534, 8.447], [8.822, 2.155, 8.594], [4.677, 1.736, 8.473], [7.039, 4.151, 10.446], [8.435, 2.931, 7.227], [2.463, 8.748, 9.585], [5.833, 5.214, 12.446], [2.824, 7.352, 13.462], [3.343, 1.008, 11.137], [1.352, 7.004, 6.479], [7.817, 1.752, 6.242], [5.42, 7.312, 5.391], [9.778, 3.491, 6.527], [10.345, 8.462, 9.987], [3.579, 0.453, 6.036], [7.47, 0.224, 13.095], [2.006, 3.444, 6.416], [3.638, 8.531, 10.64], [9.753, 10.49, 5.884], [1.272, 7.04, 8.112], [3.117, 7.652, 11.886], [5.799, 8.831, 5.958], [4.003, 10.021, 11.142], [2.869, 7.014, 5.93], [3.853, 1.845, 9.853], [7.788, 0.97, 9.008], [6.238, 1.427, 8.797], [0.658, 9.84, 6.381], [9.179, 5.194, 9.595], [2.009, 0.063, 5.826], [1.47, 6.564, 13.765], [0.725, 9.852, 7.99], [7.978, 0.589, 10.554], [10.132, 7.134, 11.949], [3.978, 0.544, 7.614], [3.627, 3.347, 6.239], [0.301, 0.683, 15.75], [1.35, 3.228, 12.512], [5.976, 8.555, 7.551], [4.214, 4.76, 5.64], [7.401, 4.099, 7.75], [7.155, 2.933, 12.737], [8.96, 8.699, 17.174], [1.703, 1.001, 11.158], [7.207, 4.374, 12.066], [0.093, 4.453, 9.883], [8.694, 0.245, 11.948], [4.662, 3.795, 14.243], [1.036, 8.496, 8.917], [8.494, 5.16, 12.609], [4.566, 9.791, 5.475], [4.319, 6.324, 6.135], [9.867, 1.288, 12.339], [1.176, 5.053, 10.976], [6.268, 3.878, 21.735], [8.856, 2.125, 22.834], [3.605, 9.128, 22.826], [4.747, 5.735, 19.177], [8.858, 9.125, 22.831], [7.709, 0.379, 23.259], [4.859, 5.626, 21.25], [2.137, 5.627, 21.446], [1.022, 3.878, 21.738], [7.448, 7.32, 18.023], [3.208, 4.689, 12.172], [9.897, 2.125, 18.93], [8.855, 5.624, 22.833], [4.899, 3.881, 23.21], [2.64, 2.109, 18.049], [5.925, 3.931, 19.616], [-0.351, 7.38, 23.2], [0.818, 3.836, 19.482], [7.604, 9.3, 15.092], [1.022, 7.378, 21.73], [-0.177, 2.067, 15.108], [7.707, 3.878, 23.262], [9.276, 7.307, 14.896], [-0.352, 3.874, 23.207], [1.416, 6.054, 17.891], [5.985, 0.376, 19.627], [3.738, -0.266, 15.246], [1.991, 4.059, 17.605], [8.732, 0.23, 19.258], [6.271, 7.373, 21.731], [3.315, 7.364, 18.88], [2.135, 2.13, 21.45], [1.374, 8.66, 17.967], [3.549, 4.199, 18.889], [0.852, 7.32, 19.683], [-0.39, 2.12, 21.252], [4.421, 2.21, 19.159], [7.389, 5.624, 21.44], [0.084, 0.63, 17.373], [4.856, 2.136, 21.25], [6.272, 0.378, 21.732], [2.134, 9.129, 21.438], [-0.434, 9.125, 19.08], [4.898, 0.38, 23.198], [7.162, 0.508, 18.042], [4.727, 9.141, 19.043], [7.709, 7.371, 23.259], [8.818, 7.468, 19.448], [7.384, 2.13, 21.445], [2.458, 7.382, 23.257], [8.349, 2.068, 17.527], [3.605, 2.13, 22.836], [6.366, 9.131, 17.728], [1.019, 0.378, 21.732], [3.852, 9.72, 17.148], [2.458, 0.376, 23.257], [8.824, 3.828, 19.377], [-0.393, 9.129, 21.246], [4.899, 7.378, 23.203], [2.113, 0.162, 17.969], [10.024, 6.019, 13.593], [2.458, 3.881, 23.267], [3.607, 5.628, 22.836], [-0.484, 5.544, 19.109], [4.858, 9.124, 21.243], [5.987, 7.44, 19.607], [0.798, 0.348, 19.621], [2.917, 3.799, 15.873], [-0.386, 5.623, 21.253], [4.188, 1.799, 15.264], [-0.351, 0.373, 23.206], [7.381, 9.125, 21.449], [3.837, 3.121, 15.169], [10.435, 2.916, 10.39], [1.911, 0.46, 15.778], [1.922, 4.336, 11.891], [-0.146, 3.346, 15.659], [0.126, 3.39, 17.072], [6.015, 5.816, 17.643], [-0.37, 9.898, 15.059], [5.634, 1.832, 13.468], [3.53, 0.234, 19.449], [6.933, 9.998, 14.148], [8.632, 5.698, 17.63], [5.762, 2.046, 17.709], [1.82, 7.343, 18.546], [5.607, -0.253, 14.378], [10.19, 4.449, 14.958], [9.929, 8.247, 11.282], [2.987, 8.757, 14.268], [9.241, 9.256, 11.946], [7.28, 3.921, 17.916]]}, "notes_on_the_results": {"known_limit": "Where our DFT code holds a lanthanide's 4f shell in the core, it uses pslibrary's PAW files with an added f projector. That projector was set by agreement with VASP, so a repeat in VASP isn't wholly independent. "}, "run_times": ["melt and quench of 2 cells with the learned potential PET-MAD, 64 runs (164 atoms): 2,099 to 4,952 s each on 4 vCPUs (AMD EPYC, Intel Xeon).", "r²SCAN relaxation in our DFT code, 128 runs (164 atoms): 104 to 811 s each on 16 vCPUs (AMD EPYC, Intel Xeon).", "HSE06 single point in our DFT code, 4 runs (164 atoms): 453 to 1,046 s each on 16 vCPUs (AMD EPYC, Intel Xeon)."]}